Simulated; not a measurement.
{"formula": "Pt5Cu7", "space_group": "C222", "property": "optical response and colour of a metal", "method": {"name": "r²SCAN", "program": "dft", "known_error": "In our tests on 21 metals, its reflectance near 633 nm missed the measured one by 4 percentage points in the median, but by 19 to 28 in copper, TiN and AuAl₂, and in an earlier test by 38 in VN."}, "notes": ["The spectrum is that of independent particles, without local fields or spin–orbit coupling. The free electrons' damping isn't calculated, but taken as 0.1 eV. The transitions between bands are smeared by 0.1 eV, and their lifetimes, which would smooth peaks and dips, are left out.", "A reflectance is a flat surface's at normal incidence, and the colour is that of its mirror reflection in daylight. They and ε are means over polarisations. The film is free-standing and has that mean ε, and the sunlight is AM1.5G. The sphere is far smaller than the wavelength, and a value for a range is a mean over photon energy.", "r²SCAN puts the filled d bands of Cu too high, so any transitions from them begin too low, in a true metal by some tenths of an eV.", "The lowest plasmon is taken as the first energy at which ε₁ rises through zero with an ε₂ under 2, or under 5 if that zero is sharp."], "values": {"unscreened_plasma_energy_of_free_electrons_eV": 4.6, "least_unscreened_plasma_energy_over_polarisations_eV": 3.66, "polarisation_of_plasmon_and_onset": "along c", "lowest_plasmon_eV": null, "interband_onset_eV": null, "reflectance_percent": {"450 nm": 61, "550 nm": 66, "633 nm": 69, "650 nm": 70}, "permittivity_at_633_nm": {"ε1": -14, "ε2": 22}, "interband_ε2": {"0.5 eV": 91, "0.75 eV": 67, "1 eV": 59, "1.25 eV": 44, "1.5 eV": 34, "2 eV": 21, "3 eV": 11, "5 eV": 5.2}, "plasmonic_quality_−ε1/ε2_at_633_nm": 0.64, "colour_CIELAB": {"L*": 85, "a*": 0, "b*": 5, "C*": 5}, "sunlight_absorbed_by_an_opaque_piece_percent": 30, "daylight_through_a_10_nm_film_percent": 22, "width_of_hyperbolic_range_eV": 0.0, "absorption_of_a_small_sphere_in_water_um2_per_um3": {"400 to 700 nm": 17, "700 to 1350 nm": 3.3}, "mean_interband_ε2_from_800_to_2500_nm": 56}, "structure": {"cell": {"a": 5.27, "b": 7.522, "c": 8.055}, "sites": [["Pt", "2a", 0, 0, 0], ["Pt", "4i", 0, 0, 0.3358], ["Pt", "4k", 0.25, 0.25, 0.8297], ["Cu", "2b", 0, 0.5, 0], ["Cu", "4j", 0, 0.5, 0.3389], ["Cu", "4k", 0.25, 0.25, 0.1682], ["Cu", "4k", 0.25, 0.25, 0.4982]], "relaxed_in": "r²SCAN", "starting_structure": "a calculated one from the Alexandria database"}, "ground_state": {"method": "r²SCAN", "program": "dft", "energy_above_hull_meV_per_atom": 24, "magnetic_order": "none"}, "notes_on_the_results": {"notes": ["The free electrons' plasma energy is 4.60 eV (3.9 along a, 3.7 along b and 5.9 along c). The plasmon is given for light polarised along c, where the crystal conducts best. That polarisation's ε₁ first rises through zero at 5.35 eV, but with an ε₂ of 4.9 that is too damped to count as a plasmon. With such a loss a zero counts only if its width is under a fifth of its energy, and this one's width is 5.19 eV. That polarisation has no plasmon up to 24 eV.", "For light polarised along c, the ε₂ of the transitions between bands is already over 1 at 0.3 eV, the lowest energy that is looked at, so no onset is given.", "At 633 nm, depending on the polarisation, it reflects 67% along a, 69% along b and 71% along c, a contrast of 4 points.", "The absorption of a small sphere of it in water has no strong, clear peak between 0.5 and 5 eV, but rises to 83 μm² per μm³ by 5 eV. The sphere's plasmon needs ε₁ near −3.5 and a small ε₂.", "From 7.25 eV to 8 eV, the highest that is looked at, ε₁ is negative for one polarisation and positive for another, and that is the widest of several such stretches. But to count as hyperbolic it has to be larger in size than ε₂ in both, and no such range is 0.05 eV wide. Within that stretch it comes nearest at 7.49 eV, where ε is −0.06 + 3.9i along a, −0.11 + 4.1i along b and 0.11 + 4.2i along c."]}, "run_times": {"this_property": ["r²SCAN single point with independent-particle optics (12 atoms, 384 k-points, 192-point k-mesh for the optics, 189 bands, k·p interpolation between the k-points): 4.8 min on 4 vCPUs (AMD EPYC)."]}}